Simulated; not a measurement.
{"title": "Diffusion of Ir through MoSi₂, by Si vacancies", "series": ["Guests in MoSi₂, on the Si site", "Ir in silicides, on a non-metal's site"], "method": "Plane-wave PAW DFT in our DFT code, in a neutral periodic cell of the ideal crystal, of fixed size, at 0 K, with no zero-point energy or spin–orbit coupling. The learned potential PET-OMat-S 1.0 proposed starting structures, and gives none of the values. r²SCAN relaxed them with quicker settings: a 2×2×2 k-mesh, a smearing of 0.2 eV, coarser grids, larger cores for a host's late metals, and plane waves that fade out around 390 eV. r²SCAN's energies are single points at those structures, on a 5×5×5 mesh (interpolated from a coarser one) with that cutoff at 570 eV and a search for lower electronic and magnetic states, and are extrapolated from a smearing of 0.1 eV to none. PBEsol, RPBE and optB86b-vdW gave single points on the coarse mesh, with spin only where r²SCAN has moments and with those structures stretched to each one's own lattice, and take r²SCAN's correction for the mesh.", "search": "The potential found 17 forms and tried 57 paths between them. r²SCAN then made 11 relaxations, screened the saddles that could matter by single points, and made 3 climbing-image elastic bands, from bent starts. No saddle's vibrations were calculated. The search allows one vacancy, within 4.7 Å of the guest, and at most one host atom on a wrong site, so it leaves out clusters of vacancies. This is diffusion through the perfect lattice, while in a real film grain boundaries are often much faster.", "definitions": "The migration barrier is the highest saddle of the lowest path found on which the guest can travel without end, over the defect's lowest form. The pair has to travel as a whole, so the vacancy must also get round the guest, or leave it and come back. A binding energy is positive where the two attract. The activation energies are the highest saddle over the lone guest on its site, with and without the cost of making the vacancy, and hold at low temperature while few guests are paired. But where a vacancy costs less than the binding energy, most guests on these sites are paired in equilibrium, so the one with equilibrium vacancies counts from the pair, and equals the migration barrier. Clusters aren't allowed for. A guest that prefers another sort of site has to pay that difference too. A removed host atom goes to a reservoir at either of two limits. Each is where the host meets that pure element (body-centred cubic Mo; diamond-cubic Si) or, if that comes first, where the other element's vacancies cost nothing. Each method has its own limits, which are named as in r²SCAN. These are outer bounds, which ignore antisites, the host's other compounds and any that the guest would form. A relaxation volume is by how much the defect would swell the crystal at a fixed shape (which the bulk modulus also assumes), and directions are on the conventional cell's three axes.", "known_errors": "Against measurements, the main method's activation energies with equilibrium vacancies, taken at a pure element's chemical potential or midway between the two and not at these records' narrower limits, were 51% off on average (2.25 eV, and at worst 101% too high, for Mo in MoSi₂) for 10 cases in TiC, ZrC, NbC, NiAl, MoSi₂, TiSi₂, CoSi₂ and TiN, and 9 were too high. That misses our mark for the values. The other functionals erred alike. The cell's size and the search's limits explain a part. The rest, which wasn't tested, is probably that real samples are off stoichiometry, and diffuse by clusters of defects or along boundaries. So diffusion in a real film may be many decades faster. The barrier wasn't checked apart from the other terms. In tests, a final mesh 1.6 times as dense moved 9 barriers by 0.01 eV on average (0.4% of their size, and 0.03 eV at most), and 21 vacancies' formation energies by 0.03 eV on average (1.4% of their size, and 0.13 eV at most). Cells of twice the size moved 14 barriers by 0.09 eV on average (3.0% of their size, and 0.39 eV at most), and 12 vacancies' formation energies by 0.07 eV on average (2.3% of their size, and 0.29 eV at most). VASP in our DFT code's place moved 7 barriers by 0.01 eV on average (0.3% of their size, and 0.02 eV at most), and 4 vacancies' formation energies by 0.01 eV on average (0.3% of their size, and 0.02 eV at most). The search can miss a lower path or form. Of 53 routes that a test searched again, twice as hard and with other potentials, 4 ended with a saddle or a resting form over 0.1 eV lower, and 2 with one that much higher, by up to 23% of the barrier. Binding energies are less sure in proportion. The denser mesh moved 7 of them by 0.03 eV on average (9% of their size, and 0.06 eV at most), and the larger cells moved 10 by 0.04 eV (10%, and 0.14 eV at most).", "doubts": ["Some of these results are doubtful; see the notes after them."], "host": {"name": "MoSi₂", "structure": "tetragonal MoSi₂ type", "space_group": "I4/mmm (139)", "r²SCAN lattice constants, Å": [3.202, 3.202, 7.819], "r²SCAN bulk modulus, GPa": 219, "supercell": "192 sites, at least 15.01 Å from their images", "formation energy, eV per atom": {"r²SCAN": -0.47, "PBEsol": -0.6, "RPBE": -0.46, "optB86b-vdW": -0.46}, "r²SCAN mean Bader charges, e": {"Mo": 0.15, "Si": -0.08}, "r²SCAN chemical potentials, in eV from the pure elements'": {"Mo-rich": {"Si": -0.71}, "Si-rich": {"Mo": -1.41}}}, "values": {"migration barrier, eV": {"r²SCAN": 1.45, "PBEsol": 1.28, "RPBE": 1.18, "optB86b-vdW": 1.18}, "binding energy of the lowest pair, eV": {"r²SCAN": 1.46, "PBEsol": 1.17, "RPBE": 1.11, "optB86b-vdW": 1.14}, "activation energy at a fixed concentration of vacancies, eV": {"r²SCAN": -0.01, "PBEsol": 0.1, "RPBE": 0.07, "optB86b-vdW": 0.04}, "r²SCAN binding energy of a pair 4.53 Å apart, partly with the quicker settings, eV": 0.0, "directions": "That barrier is for travel within the (0 0 1) plane or any equivalent. A vacancy that goes further than 4.7 Å from the guest wasn't tried, and might open more directions at that barrier.", "migration barrier in all three dimensions (an upper bound), eV": {"r²SCAN": 3.79, "PBEsol": 3.5, "RPBE": 3.33, "optB86b-vdW": 3.3}, "agreement": "r²SCAN, PBEsol, RPBE and optB86b-vdW put the migration barrier from 1.18 to 1.45 eV, a spread of 19% of r²SCAN's value."}, "rates": {"about": "Each is log₁₀ of a rate in s⁻¹, as ν exp(−E/kT) with that functional's energy. ν is 4.8 THz, the frequency in a sine-shaped well of the limiting hop's r²SCAN height, length and mass. That leaves out the entropy and the number of equivalent hops, which can add two or more decades, and an error of 0.1 eV is 0.75 decades at 400 °C.", "one pair's passages over the highest saddle": {"100 °C": {"r²SCAN": -7.0, "PBEsol": -4.5, "RPBE": -3.3, "optB86b-vdW": -3.2}, "400 °C": {"r²SCAN": 1.8, "PBEsol": 3.1, "RPBE": 3.8, "optB86b-vdW": 3.9}, "800 °C": {"r²SCAN": 5.9, "PBEsol": 6.7, "RPBE": 7.1, "optB86b-vdW": 7.1}}}, "the lowest form, in r²SCAN": {"form": "The guest is on a site of Mo, 0.31 Å from its centre. Empty or shared sites: Si (2.9 Å from the guest), Si (2.9 Å from the guest). An atom of Mo (2.6 Å from the guest) lies off the sites, 2.47 Å from an atom of Mo.", "guest's nearest atoms' distances, Å": {"Si": [2.44, 2.47, 2.54, 2.54, 2.61, 2.66, 2.68, 2.68], "Mo": [2.6, 3.08, 3.08]}, "guest's Bader charge, e": -1.61, "guest's Bader volume, Å³": 19.7, "guest's moment, μB": 0.0, "relaxation volume, Å³": -0.7, "atoms around the guest (x y z from it, Å)": "Si -0.08 0.08 2.44; Si 1.57 -1.57 1.08; Si -1.72 -1.55 1.06; Si 1.55 1.72 1.06; Mo -1.25 1.25 -1.91; Si -1.72 1.72 0.97; Si 1.51 -1.51 -1.59; Si -1.61 -1.43 -1.59; Si 1.43 1.61 -1.59; Mo -0.09 -3.07 -0.26; Mo 3.07 0.09 -0.26; Mo -3.26 0.10 -0.28; Mo -0.10 3.26 -0.28"}, "the highest saddle, in r²SCAN": {"on a hop in which": "an atom of Si moves 2.6 Å", "that atom's nearest atoms' distances, Å": {"Mo": [2.37, 2.45, 2.9], "Si": [2.48, 2.57, 2.79], "Ir": [2.49]}, "guest's nearest atoms' distances, Å": {"Si": [2.49, 2.53, 2.57, 2.64, 2.77, 3.11], "Mo": [2.5, 2.67, 2.7, 2.75, 2.82]}, "guest's Bader charge, e": -1.08, "guest's Bader volume, Å³": 18.0, "guest's moment, μB": 0.0, "relaxation volume, Å³": 3.7}, "path": {"about": "Energies here are r²SCAN's with the quicker settings, over form A, which is the lowest with the final ones. These hops can be repeated without end, and each round advances the guest by 1.6 Å along [1 0 0] on average.", "forms": {"A": {"energy, eV": 0.0, "form": "The guest is on a site of Mo, 0.31 Å from its centre. Empty or shared sites: Si (2.9 Å from the guest), Si (2.9 Å from the guest). An atom of Mo (2.6 Å from the guest) lies off the sites, 2.47 Å from an atom of Mo."}, "B": {"energy, eV": 0.36, "form": "The guest lies off the sites, 1.31 Å from the nearest. Empty sites: Si (1.3 Å from the guest), Si (1.3 Å from the guest)."}, "C": {"energy, eV": 0.59, "form": "The guest is on a site of Si, 0.52 Å from its centre. Empty site: Si (2.1 Å from the guest)."}, "D": {"energy, eV": 1.2, "form": "The guest is on a site of Si, 0.35 Å from its centre. Empty site: Si (2.9 Å from the guest)."}}, "hops": [{"from": "B", "to": "C", "in which": "the guest moves 0.8 Å", "top, eV": 0.67}, {"from": "C", "to": "D", "in which": "an atom of Si moves 2.6 Å", "top, eV": 1.49}, {"from": "D", "to": "C", "in which": "an atom of Si moves 2.6 Å", "top, eV": 1.49}, {"from": "C", "to": "B", "in which": "the guest moves 0.8 Å", "top, eV": 0.67}]}, "notes_on_the_results": {"doubts": ["A host atom's hop limits the path, and atoms can take wrong sites well under its top. Cycles with two host atoms on wrong sites weren't tried, so the barrier is an upper bound.", "The host's atoms are arranged otherwise in the lowest pair than round the lone vacancy. The other methods take r²SCAN's choice for each, which may itself make their binding energies differ."]}, "run_times": ["r²SCAN relaxation of the perfect supercell, in our DFT code (192 atoms): 129 s on 16 vCPUs (AMD EPYC).", "r²SCAN single points at the full cutoff, on the fine mesh with a search for lower electronic states, and on the coarse mesh, in our DFT code, 6 runs (191 to 192 atoms): 1,255 to 2,110 s each on 32 vCPUs (AMD EPYC, Intel Xeon).", "single points in PBEsol, RPBE, optB86b-vdW, in our DFT code, 4 runs (191 to 192 atoms): 457 to 1,555 s each on 8 vCPUs (AMD EPYC, Intel Xeon).", "relaxations of a reference crystal or molecule in each functional, in our DFT code, 8 runs (1 to 8 atoms): 8 to 148 s each on 8 vCPUs (AMD EPYC, Intel Xeon).", "a search for forms and paths with the learned potential PET-OMat-S 1.0, which only proposes structures (191 atoms): 850 s on 8 vCPUs (AMD EPYC).", "a stretch of the search for the lowest path, which is many r²SCAN relaxations and elastic bands, in our DFT code, 4 runs (191 atoms): 2,473 to 3,902 s each on 16 vCPUs (Intel Xeon).", "a search for single sites' forms with the learned potential PET-OMat-S 1.0, which only proposes structures, 2 runs (191 to 192 atoms): 82 to 585 s each on 4 vCPUs (AMD EPYC, Intel Xeon).", "r²SCAN relaxations of one site, in our DFT code, 2 runs (191 to 192 atoms): 144 to 554 s each on 8 vCPUs (AMD EPYC, Intel Xeon)."]}